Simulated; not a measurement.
{"material": "Pt(111) on Nb₂O₅(100) (B-type pentoxide structure)", "family": "metal films on oxides and halides", "design": {"metal": "Pt(111)", "substrate": "Nb2O5(100)"}, "interface": "Pt(111) on Nb₂O₅(100) (B-type pentoxide structure)", "metal_structure": "fcc", "model": "A clean film on a clean face, at 0 K. It is strained to a common cell with at least six of its atoms to a layer, and never to a smaller one or a multiple of that, even where the two lattices match, so it usually meets the face at many different sites. The work of adhesion is the work to part them, or twice the metal's surface energy if that is less. The contact angle follows from it by the Young–Dupré equation.", "method": "r²SCAN+rVV10 with PAW at 450 eV, in the DFT code. The learned potential PET-MAD searched for the face's reconstruction and the film's placing, and DFT relaxed the lowest that it found, with the ceramic's lower half held and the film's outer layers rigid. There is no dipole correction. Each material's crystal and surface energy, and an insulator's band edges, were calculated once beforehand, and aren't among this design's timed runs.", "check_against_measurements": {"summary": "The work of adhesion was compared with published wetting, mostly read at second hand (Harding 1970, Ogino 1973, Li 1992, Gladkikh 2015, and others). Nearly all is of liquid drops, whose works were divided by 0.78, the median ratio of the liquids' measured tensions to the calculated surface energies. On 46 pairs, changes were 0.73 J/m² off, against 0.84 for predicting none, but changes of substrate alone were no better than predicting none, and Fe, Co and Ni on silica came out about 1 J/m² too low. So the least change is supported only for a change of metal. A single contact angle, fitted to all pairs, does better, at 0.60. Pairs that reacted in the laboratory were left out, though some are allowed here, such as Ti on MgO. The angle was not scored, and the height and the barrier are unchecked. Three pairs that were found later, on Y₂O₃ and BaTiO₃, were missed by 0.4 to 0.6 J/m², and leave those figures nearly as they are. Only 16 of the listed crystals were compared, so the rest are unchecked, as are films of Sb, Bi and compounds.", "properties": {"work of adhesion": {"bar": "missed, with an error in a change of 0.73 J/m² where at most 0.45 was allowed, and 73% of signs right where 80% were needed", "least_change_taken_as_resolved": "0.8 J/m²"}}, "failed": {"a work of adhesion's change between two substrates": "an error in a change of 0.68 J/m², against a bar of 0.45 and 0.60 for predicting no change"}}, "warnings": ["A barrier below about 1 eV may be no barrier at all, since r²SCAN's Fermi level stops near its own conduction edge, which lies up to 0.8 eV below HSE06's.", "There is no Hubbard U, and no spin unless the metal is a magnet, so electrons that pass to the oxide's cations are poorly described."], "work_of_adhesion_J_per_m2": 0.87, "work_to_part_J_per_m2": 0.87, "work_to_part_before_sides_relax_J_per_m2": 1.24, "work_to_part_by_PET_MAD_J_per_m2": 0.51, "given_back_as_sides_relax_J_per_m2": {"film": 0.07, "ceramic": 0.3}, "contact_angle_degrees": 126, "metal_surface_energy_J_per_m2": 2.1, "ceramic_surface_energy_mean_of_both_faces_J_per_m2": 1.17, "first_layer_above_highest_ceramic_atom_angstrom": 2.04, "first_layer_to_nearest_ceramic_atom": {"Pt–O": {"least_angstrom": 2.12, "mean_angstrom": 2.7, "film_atoms": 17, "film_atoms_near_the_least": 5, "near_means_within_angstrom": 0.35}, "Pt–Nb": {"least_angstrom": 2.77, "mean_angstrom": 3.32, "film_atoms": 17, "film_atoms_near_the_least": 5, "near_means_within_angstrom": 0.35}}, "in_the_top_angstrom_of_a_cell_of_the_bare_face": "4 O and 2 Nb", "area_angstrom2": 108.0, "film_principal_strains": [0.0097, -0.0567], "angle_as_laid_between_film_shortest_in_plane_bond_and_face_shortest_repeat_degrees": 14.2, "k_mesh": [3, 3, 1], "electron_barrier_with_HSE06_edges_eV": 0.78, "ceramic_HSE06_gap_on_its_mesh_eV": 4.18, "barrier_range_over_the_middle_atoms_eV": 0.46, "barrier_definition": "The bulk's HSE06 conduction edge, lined up on the electrostatic potential at the slab's middle atoms, less the slab's r²SCAN+rVV10 Fermi level. The range is the span of those atoms' line-ups. That span is between single sites of a thin, relaxed slab, and isn't the mean's error. In 173 test designs the innermost atoms alone moved the mean by at most about 0.25 eV.", "bulk_HSE06_and_r2SCAN_edges_seconds_on_16_CPUs": 34, "crystals": ["Nb₂O₅ is indexed in C2/c, with a = 12.775 Å, b = 4.868 Å, c = 5.549 Å, β = 105.1°, as DFT relaxed it. It started from the Crystallography Open Database's entry 1528678, which PET-MAD relaxed first."], "structure_relaxed_by_PET_MAD": {"cell_angstrom": [[-9.736, 0.0, 0.0], [-4.868, -11.097, 0.0], [0.0, 0.0, 31.681]], "elements": ["O", "O", "O", "O", "O", "O", "O", "O", "Nb", "Nb", "Nb", "Nb", "Nb", "Nb", "Nb", "Nb", "O", "O", "O", "O", "O", "O", "O", "O", "O", "O", "O", "O", "O", "O", "O", "O", "O", "O", "O", "O", "O", "O", "O", "O", "Nb", "Nb", "Nb", "Nb", "Nb", "Nb", "Nb", "Nb", "O", "O", "O", "O", "O", "O", "O", "O", "O", "O", "O", "O", "O", "O", "O", "O", "Nb", "Nb", "Nb", "Nb", "Nb", "Nb", "Nb", "Nb", "O", "O", "O", "O", "O", "O", "O", "O", "O", "O", "O", "O", "O", "O", "O", "O", "O", "O", "O", "O", "O", "O", "O", "O", "Nb", "Nb", "Nb", "Nb", "Nb", "Nb", "Nb", "Nb", "O", "O", "O", "O", "O", "O", "O", "O", "Pt", "Pt", "Pt", "Pt", "Pt", "Pt", "Pt", "Pt", "Pt", "Pt", "Pt", "Pt", "Pt", "Pt", "Pt", "Pt", "Pt", "Pt", "Pt", "Pt", "Pt", "Pt", "Pt", "Pt", "Pt", "Pt", "Pt", "Pt", "Pt", "Pt", "Pt", "Pt", "Pt", "Pt", "Pt", "Pt", "Pt", "Pt", "Pt", "Pt", "Pt", "Pt", "Pt", "Pt", "Pt", "Pt", "Pt", "Pt", "Pt", "Pt", "Pt", "Pt", "Pt", "Pt", "Pt", "Pt", "Pt", "Pt", "Pt", "Pt", "Pt", "Pt", "Pt", "Pt", "Pt", "Pt", "Pt", "Pt"], "positions_angstrom": [[-5.029, -2.092, 5.5], [-9.897, -2.092, 5.5], [-5.029, -7.641, 5.5], [-9.897, -7.641, 5.5], [-9.573, -4.866, 5.501], [-4.705, -4.866, 5.501], [-9.573, -10.415, 5.501], [-4.705, -10.415, 5.501], [-8.656, -0.937, 6.29], [-3.788, -0.937, 6.29], [-8.656, -6.486, 6.29], [-3.788, -6.486, 6.29], [-5.95, -3.712, 6.291], [-10.818, -3.712, 6.291], [-5.95, -9.26, 6.291], [-10.818, -9.26, 6.291], [-7.414, -2.351, 6.31], [-2.546, -2.351, 6.31], [-7.414, -7.9, 6.31], [-12.282, -7.9, 6.31], [-7.188, -5.126, 6.31], [-2.32, -5.126, 6.31], [-7.188, -10.674, 6.31], [-12.056, -10.674, 6.31], [-5.371, -3.597, 8.089], [-10.239, -3.597, 8.089], [-5.371, -9.145, 8.089], [-10.239, -9.145, 8.089], [-9.233, -0.822, 8.088], [-4.365, -0.822, 8.088], [-9.233, -6.371, 8.088], [-4.365, -6.371, 8.088], [-7.579, -4.461, 9.42], [-2.711, -4.461, 9.42], [-7.579, -10.01, 9.42], [-12.448, -10.01, 9.42], [-7.025, -1.686, 9.42], [-2.157, -1.686, 9.42], [-7.025, -7.235, 9.42], [-11.893, -7.235, 9.42], [-6.05, -3.151, 9.815], [-10.918, -3.151, 9.815], [-6.05, -8.699, 9.815], [-10.918, -8.699, 9.815], [-8.554, -0.377, 9.814], [-3.686, -0.377, 9.814], [-8.554, -5.926, 9.814], [-3.686, -5.926, 9.814], [-5.218, -5.031, 10.628], [-10.087, -5.031, 10.628], [-5.218, -10.58, 10.628], [-10.087, -10.58, 10.628], [-9.386, -2.257, 10.628], [-4.518, -2.257, 10.628], [-9.386, -7.805, 10.628], [-4.518, -7.805, 10.628], [-6.958, -3.319, 11.749], [-2.091, -3.319, 11.733], [-6.959, -8.873, 11.724], [-11.824, -8.858, 11.757], [-7.653, -0.537, 11.744], [-2.779, -0.546, 11.733], [-7.65, -6.081, 11.739], [-2.783, -6.096, 11.745], [-6.121, -5.203, 12.547], [-10.974, -5.217, 12.502], [-6.098, -10.764, 12.49], [-10.983, -10.751, 12.522], [-8.498, -2.434, 12.523], [-3.638, -2.442, 12.497], [-8.498, -7.991, 12.488], [-3.621, -7.966, 12.563], [-5.158, -1.116, 12.928], [-10.017, -1.127, 12.948], [-5.146, -6.66, 12.943], [-10.026, -6.683, 12.933], [-9.45, -3.897, 12.943], [-4.605, -3.892, 12.943], [-9.456, -9.444, 12.945], [-4.585, -9.435, 12.939], [-7.815, -2.01, 14.312], [-2.989, -1.964, 14.266], [-7.754, -7.513, 14.225], [-12.751, -7.537, 14.378], [-6.765, -4.801, 14.359], [-11.69, -4.731, 14.245], [-6.802, -10.267, 14.232], [-11.649, -10.35, 14.327], [-9.502, -0.246, 15.866], [-4.685, -0.286, 16.128], [-9.541, -5.796, 15.685], [-4.722, -5.858, 16.114], [-5.154, -3.027, 15.917], [-9.939, -3.033, 15.999], [-4.968, -8.667, 16.066], [-9.952, -8.576, 15.849], [-8.464, -1.791, 16.042], [-3.542, -1.903, 16.038], [-8.464, -7.375, 15.929], [-3.602, -7.398, 16.166], [-6.196, -4.573, 16.123], [-11.007, -4.627, 15.976], [-6.227, -10.182, 15.994], [-10.997, -10.171, 16.058], [-7.53, -3.4, 16.971], [-2.734, -3.506, 16.706], [-7.502, -8.943, 16.683], [-12.253, -9.001, 17.014], [-7.136, -0.66, 16.964], [-2.17, -0.697, 16.67], [-7.334, -6.127, 16.955], [-11.806, -6.252, 16.869], [-19.799, -13.691, 19.156], [-17.245, -12.995, 19.219], [-14.677, -12.33, 19.127], [-21.824, -11.69, 19.086], [-19.217, -11.089, 19.155], [-20.366, -16.309, 19.19], [-17.855, -15.564, 19.179], [-15.279, -14.907, 19.094], [-22.415, -14.354, 19.081], [-20.923, -18.929, 19.219], [-18.404, -18.196, 19.178], [-15.843, -17.475, 18.846], [-22.924, -17.014, 18.896], [-16.645, -10.427, 19.225], [-18.984, -20.819, 19.186], [-26.125, -20.108, 19.042], [-23.498, -19.61, 19.101], [-21.169, -13.8, 21.535], [-18.591, -13.132, 21.578], [-15.976, -12.485, 21.59], [-13.399, -11.819, 21.498], [-20.607, -11.178, 21.512], [-21.758, -16.408, 21.56], [-19.143, -15.746, 21.567], [-16.541, -15.095, 21.57], [-13.96, -14.449, 21.473], [-22.342, -19.003, 21.574], [-19.73, -18.345, 21.585], [-17.109, -17.69, 21.553], [-24.302, -17.06, 21.16], [-22.907, -21.612, 21.58], [-20.295, -20.961, 21.585], [-17.715, -20.295, 21.56], [-24.92, -19.657, 21.41], [-22.521, -13.834, 23.914], [-19.944, -13.182, 23.914], [-17.367, -12.529, 23.914], [-14.79, -11.876, 23.914], [-12.212, -11.223, 23.914], [-23.094, -16.446, 23.914], [-20.517, -15.793, 23.914], [-17.94, -15.14, 23.914], [-15.362, -14.487, 23.914], [-23.667, -19.057, 23.914], [-21.09, -18.404, 23.914], [-18.512, -17.751, 23.914], [-15.935, -17.098, 23.914], [-24.239, -21.668, 23.914], [-21.662, -21.015, 23.914], [-19.085, -20.362, 23.914], [-16.508, -19.71, 23.914], [-19.467, -14.705, 26.181], [-16.89, -14.052, 26.181], [-14.312, -13.399, 26.181], [-21.471, -12.746, 26.181], [-18.894, -12.094, 26.181], [-20.04, -17.316, 26.181], [-17.462, -16.663, 26.181], [-14.885, -16.01, 26.181], [-22.044, -15.358, 26.181], [-20.612, -19.927, 26.181], [-18.035, -19.274, 26.181], [-15.458, -18.622, 26.181], [-22.617, -17.969, 26.181], [-16.317, -11.441, 26.181], [-18.608, -21.885, 26.181], [-25.767, -21.233, 26.181], [-23.189, -20.58, 26.181]]}, "structure_relaxed_by_DFT": {"cell_angstrom": [[-9.736, 0.0, 0.0], [-4.868, -11.097, 0.0], [0.0, 0.0, 31.681]], "elements": ["O", "O", "O", "O", "O", "O", "O", "O", "Nb", "Nb", "Nb", "Nb", "Nb", "Nb", "Nb", "Nb", "O", "O", "O", "O", "O", "O", "O", "O", "O", "O", "O", "O", "O", "O", "O", "O", "O", "O", "O", "O", "O", "O", "O", "O", "Nb", "Nb", "Nb", "Nb", "Nb", "Nb", "Nb", "Nb", "O", "O", "O", "O", "O", "O", "O", "O", "O", "O", "O", "O", "O", "O", "O", "O", "Nb", "Nb", "Nb", "Nb", "Nb", "Nb", "Nb", "Nb", "O", "O", "O", "O", "O", "O", "O", "O", "O", "O", "O", "O", "O", "O", "O", "O", "O", "O", "O", "O", "O", "O", "O", "O", "Nb", "Nb", "Nb", "Nb", "Nb", "Nb", "Nb", "Nb", "O", "O", "O", "O", "O", "O", "O", "O", "Pt", "Pt", "Pt", "Pt", "Pt", "Pt", "Pt", "Pt", "Pt", "Pt", "Pt", "Pt", "Pt", "Pt", "Pt", "Pt", "Pt", "Pt", "Pt", "Pt", "Pt", "Pt", "Pt", "Pt", "Pt", "Pt", "Pt", "Pt", "Pt", "Pt", "Pt", "Pt", "Pt", "Pt", "Pt", "Pt", "Pt", "Pt", "Pt", "Pt", "Pt", "Pt", "Pt", "Pt", "Pt", "Pt", "Pt", "Pt", "Pt", "Pt", "Pt", "Pt", "Pt", "Pt", "Pt", "Pt", "Pt", "Pt", "Pt", "Pt", "Pt", "Pt", "Pt", "Pt", "Pt", "Pt", "Pt", "Pt"], "positions_angstrom": [[-5.029, -2.092, 5.5], [-9.897, -2.092, 5.5], [-5.029, -7.641, 5.5], [-9.897, -7.641, 5.5], [-9.573, -4.866, 5.501], [-4.705, -4.866, 5.501], [-9.573, -10.415, 5.501], [-4.705, -10.415, 5.501], [-8.656, -0.937, 6.29], [-3.788, -0.937, 6.29], [-8.656, -6.486, 6.29], [-3.788, -6.486, 6.29], [-5.95, -3.712, 6.291], [-10.818, -3.712, 6.291], [-5.95, -9.26, 6.291], [-10.818, -9.26, 6.291], [-7.414, -2.351, 6.31], [-2.546, -2.351, 6.31], [-7.414, -7.9, 6.31], [-12.282, -7.9, 6.31], [-7.188, -5.126, 6.31], [-2.32, -5.126, 6.31], [-7.188, -10.674, 6.31], [-12.056, -10.674, 6.31], [-5.371, -3.597, 8.089], [-10.239, -3.597, 8.089], [-5.371, -9.145, 8.089], [-10.239, -9.145, 8.089], [-9.233, -0.822, 8.088], [-4.365, -0.822, 8.088], [-9.233, -6.371, 8.088], [-4.365, -6.371, 8.088], [-7.579, -4.461, 9.42], [-2.711, -4.461, 9.42], [-7.579, -10.01, 9.42], [-12.448, -10.01, 9.42], [-7.025, -1.686, 9.42], [-2.157, -1.686, 9.42], [-7.025, -7.235, 9.42], [-11.893, -7.235, 9.42], [-6.05, -3.151, 9.815], [-10.918, -3.151, 9.815], [-6.05, -8.699, 9.815], [-10.918, -8.699, 9.815], [-8.554, -0.377, 9.814], [-3.686, -0.377, 9.814], [-8.554, -5.926, 9.814], [-3.686, -5.926, 9.814], [-5.218, -5.031, 10.628], [-10.087, -5.031, 10.628], [-5.218, -10.58, 10.628], [-10.087, -10.58, 10.628], [-9.386, -2.257, 10.628], [-4.518, -2.257, 10.628], [-9.386, -7.805, 10.628], [-4.518, -7.805, 10.628], [-6.957, -3.32, 11.727], [-2.088, -3.311, 11.716], [-6.959, -8.874, 11.698], [-11.813, -8.855, 11.732], [-7.658, -0.539, 11.719], [-2.78, -0.541, 11.717], [-7.649, -6.08, 11.708], [-2.782, -6.097, 11.727], [-6.132, -5.196, 12.564], [-10.988, -5.203, 12.523], [-6.106, -10.745, 12.52], [-10.994, -10.742, 12.51], [-8.49, -2.429, 12.525], [-3.621, -2.426, 12.527], [-8.492, -7.988, 12.476], [-3.597, -7.95, 12.599], [-5.16, -1.107, 12.904], [-10.017, -1.12, 12.936], [-5.128, -6.647, 12.938], [-10.023, -6.676, 12.921], [-9.456, -3.892, 12.932], [-4.612, -3.879, 12.928], [-9.455, -9.442, 12.941], [-4.586, -9.426, 12.927], [-7.796, -1.997, 14.262], [-3.013, -1.925, 14.261], [-7.71, -7.465, 14.147], [-12.712, -7.55, 14.35], [-6.792, -4.798, 14.319], [-11.715, -4.698, 14.214], [-6.805, -10.226, 14.217], [-11.666, -10.334, 14.273], [-9.49, -0.153, 15.688], [-4.673, -0.21, 16.183], [-9.539, -5.696, 15.538], [-4.703, -5.772, 16.016], [-5.207, -2.933, 15.765], [-9.982, -2.942, 15.942], [-4.974, -8.594, 16.07], [-9.964, -8.502, 15.748], [-8.503, -1.666, 15.983], [-3.563, -1.821, 16.074], [-8.49, -7.246, 15.83], [-3.617, -7.272, 16.19], [-6.2, -4.452, 16.106], [-11.009, -4.53, 15.976], [-6.232, -10.065, 16.015], [-10.982, -10.072, 15.999], [-7.589, -3.369, 16.867], [-2.824, -3.515, 16.608], [-7.569, -8.885, 16.561], [-12.242, -8.984, 16.93], [-7.136, -0.622, 16.849], [-2.117, -0.685, 16.547], [-7.349, -6.116, 16.847], [-11.741, -6.222, 16.775], [-19.766, -13.678, 18.96], [-17.213, -13.002, 19.037], [-14.642, -12.355, 18.952], [-21.794, -11.689, 18.978], [-19.188, -11.081, 19.007], [-20.345, -16.284, 18.95], [-17.822, -15.574, 19.026], [-15.246, -14.93, 18.908], [-22.381, -14.348, 18.98], [-20.93, -18.909, 19.074], [-18.418, -18.21, 18.953], [-15.854, -17.494, 18.839], [-22.922, -16.996, 18.87], [-16.62, -10.432, 19.015], [-18.973, -20.835, 19.028], [-26.123, -20.115, 18.947], [-23.486, -19.601, 18.971], [-21.142, -13.824, 21.357], [-18.568, -13.155, 21.396], [-15.967, -12.525, 21.405], [-13.39, -11.85, 21.353], [-20.578, -11.204, 21.359], [-21.723, -16.433, 21.387], [-19.129, -15.766, 21.384], [-16.534, -15.126, 21.392], [-13.959, -14.47, 21.344], [-22.313, -19.036, 21.405], [-19.71, -18.376, 21.405], [-17.119, -17.72, 21.374], [-24.292, -17.078, 21.168], [-22.862, -21.644, 21.402], [-20.281, -21.002, 21.404], [-17.71, -20.324, 21.39], [-24.899, -19.688, 21.295], [-22.511, -13.85, 23.728], [-19.933, -13.198, 23.728], [-17.356, -12.545, 23.728], [-14.779, -11.892, 23.728], [-12.202, -11.239, 23.728], [-23.083, -16.461, 23.728], [-20.506, -15.809, 23.728], [-17.929, -15.156, 23.728], [-15.352, -14.503, 23.728], [-23.656, -19.072, 23.728], [-21.079, -18.42, 23.728], [-18.502, -17.767, 23.728], [-15.924, -17.114, 23.728], [-24.229, -21.684, 23.728], [-21.652, -21.031, 23.728], [-19.074, -20.378, 23.728], [-16.497, -19.725, 23.728], [-19.456, -14.721, 25.994], [-16.879, -14.068, 25.994], [-14.302, -13.415, 25.994], [-21.461, -12.762, 25.994], [-18.883, -12.11, 25.994], [-20.029, -17.332, 25.994], [-17.452, -16.679, 25.994], [-14.874, -16.026, 25.994], [-22.033, -15.373, 25.994], [-20.602, -19.943, 25.994], [-18.024, -19.29, 25.994], [-15.447, -18.637, 25.994], [-22.606, -17.984, 25.994], [-16.306, -11.457, 25.994], [-18.597, -21.901, 25.994], [-25.756, -21.248, 25.994], [-23.179, -20.596, 25.994]]}, "run_times": ["search of a film's placings with PET-MAD (180 atoms): 126 s on 16 vCPUs (Intel Xeon).", "r²SCAN+rVV10 relaxation of a slab, 5 runs (68 to 180 atoms): 79 to 1,227 s each on 16 vCPUs (AMD EPYC, Intel Xeon).", "r²SCAN+rVV10 levels of a slab (180 atoms): 377 s on 16 vCPUs (AMD EPYC)."]}